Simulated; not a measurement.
{"material": "amorphous SiO₂/largely crystalline HfO₂ with an oxide layer of 75% Al and 25% Po", "family": "dipole layers between amorphous silica and largely crystalline hafnia", "design": {"dopant": "Po", "codopant": "Al", "share": 75}, "added_cations_1e14_per_cm2": {"Al": 5.44, "Po": 1.81}, "method": "Learned potentials made this structure. NEP89 quenched the two films, and PET-MAD relaxed them, and then, with every mass set to 25 u, melted the middle of the stack at 5000 K, held it at 3200 K for 4.5 ps, cooled it to 1400 K in 9 ps and then to 100 K, and relaxed it. r²SCAN at 500 eV (PAW, Γ point, dipole correction) then relaxed it for up to 12 steps, towards 0.12 eV/Å. Atoms tagged 0 stayed where the potentials put them, and those tagged 2 moved as one body. The undoped stacks' and crystalline oxides' values were calculated beforehand in the DFT code, with the same PAW files. A threshold shift is the vacuum step of a blank, which is the same stack with a layer of HfO₂, less this stack's.", "check_against_measurements": "This method missed its check: for six elements, differences between mean shifts were 0.32 V off, where 0.25 was allowed and predicting no change gives 0.44. That supports a large change's direction, and not its size. The other quantities are unchecked. Measured with Al alone, in other stacks: +40 mV for each 10¹⁴/cm² (Suarez-Segovia et al., IEEE Electron Device Letters), and +0.12 V for 0.56 nm of its oxide (Zheng et al., IEEE Transactions on Electron Devices, 2022). No measured shift was compared for Po.", "limits": "There is no silicon channel, gate metal or fixed charge, and the layer was put at the interface by hand. The potentials have no explicit long-range electrostatics. PET-MAD's energies favour large dipoles more than r²SCAN's do, so it probably exaggerates differences between layers. The slab's free faces can set its gap. The melt's height is fixed by an assumed volume for each oxide, which the added thickness mostly repeats.", "note": "This is one small glass. Its step scatters from glass to glass by 0.6 to 1.2 V, depending on the layer, so only the mean of many is a prediction. A state's shares are as the DFT code divides it among the atoms, and another division would give other shares.", "zero_of_the_shifts": "The blank only adds HfO₂ to HfO₂, which should shift nothing, yet its vacuum step lies 0.26 ± 0.05 V from that of the stack with no layer, for an unknown cause. So the zero of these shifts is unsure by about that much, and those from the blank were mostly more negative than the measured ones.", "threshold_shift_of_all_cells_V": {"mean": -0.368, "standard_error": 0.079, "cells": 126, "mean_from_the_stack_with_no_layer": -0.106}, "r2SCAN": {"vacuum_step_hafnia_less_silica_eV": -1.606, "slab_gap_eV": 2.963, "highest_filled_state_shares": {"O": 0.95, "Si": 0.0, "Hf": 0.05, "Al": 0.0, "Po": 0.0}, "lowest_empty_state_shares": {"O": 0.45, "Si": 0.03, "Hf": 0.02, "Al": 0.01, "Po": 0.49}, "threshold_shift_V": 0.858, "largest_force_left_eV_per_angstrom": 0.027, "dopants": {"Al": {"effective_coordination_number": 4.25, "oxygen_bond_angstrom": 1.782, "share_of_its_oxygens_on_Si": 0.32, "share_of_its_oxygens_on_Hf": 0.73}, "Po": {"effective_coordination_number": 3.48, "oxygen_bond_angstrom": 2.065, "share_of_its_oxygens_on_Si": 0.38, "share_of_its_oxygens_on_Hf": 0.62}}, "Si_O_Si_bridges": 41, "oxygens_on_one_Si": 14, "O_O_bonds": 0}, "structure_from_the_learned_potentials": {"cell_angstrom": [10.5, 10.5, 29.0], "elements": "O Si Si O Si Si O O O O O O O O Si Si O Si O O Si O Si O O O O O O O O O Si Si Si Si O Si O O O O O O O O O Si Si Si O O Si O Si Si Si O O Si O Si O O O O O O O O Si O O O O Hf O Hf Hf O O Hf O O Hf O O O O O O O O O Hf O O O O Hf Hf O Hf Hf Hf O O Hf O Hf O O Hf Hf Hf O Hf O Hf Hf O Hf O O O O O O O O O O O O Hf O O Hf O O Hf Hf O O O O Al O O O O O O O Al Po O Al Al O O Po Al O Al", "tags": "001111010100100111101010100001111000001110011111100001000101111000001001212112212111211222221112121212211222212222211212111111122121111222211212111111111111111111111", "positions_angstrom": [[3.792, 8.636, 7.876], [7.759, 6.128, 6.143], [9.72, 1.125, 9.668], [4.387, 2.926, 16.235], [10.458, 8.781, 9.147], [0.599, 9.979, 11.662], [2.529, 9.743, 5.947], [3.96, 5.01, 10.022], [0.84, 8.974, 7.75], [9.671, 7.353, 9.203], [9.82, 1.981, 8.278], [0.315, 0.647, 6.258], [0.932, 8.9, 10.457], [5.934, 2.507, 5.852], [5.158, 8.145, 8.617], [1.76, 0.283, 14.379], [7.707, 3.781, 12.228], [3.168, 1.238, 9.289], [1.39, 4.8, 10.857], [5.305, 6.587, 8.235], [0.819, 5.469, 12.252], [7.894, 6.068, 7.754], [3.402, 5.212, 13.391], [7.062, 10.428, 5.807], [6.469, 3.04, 9.938], [6.581, 5.103, 5.695], [7.075, 1.338, 8.005], [5.059, 8.904, 5.569], [7.426, 7.683, 5.734], [4.844, 9.738, 12.48], [5.086, 8.525, 10.17], [6.077, 0.468, 10.457], [7.899, 3.485, 10.611], [0.003, 4.905, 6.282], [1.467, 10.311, 7.032], [2.9, 5.617, 6.076], [6.392, 8.9, 7.875], [5.436, 4.038, 6.16], [3.417, 3.973, 12.312], [2.159, 6.157, 12.941], [8.724, 2.076, 10.532], [0.161, 3.307, 6.128], [8.515, 2.015, 5.956], [4.781, 5.967, 13.593], [1.718, 10.284, 12.818], [0.388, 0.888, 10.808], [2.76, 2.647, 10.007], [9.765, 5.321, 15.826], [6.086, 1.586, 9.264], [7.073, 1.446, 6.386], [10.377, 5.223, 7.881], [4.625, 1.343, 8.584], [3.629, 8.592, 6.24], [8.624, 4.786, 9.886], [6.535, 8.962, 6.236], [9.963, 1.967, 6.658], [4.356, 5.309, 8.5], [4.257, 1.013, 18.917], [9.2, 5.596, 5.561], [2.856, 4.07, 10.765], [3.42, 0.103, 10.426], [4.855, 9.966, 10.917], [9.41, 10.066, 9.217], [1.372, 5.433, 5.608], [4.016, 4.548, 5.489], [2.956, 5.472, 7.701], [5.168, 4.098, 7.775], [2.117, 0.875, 8.105], [10.132, 6.515, 12.21], [3.246, 7.139, 5.668], [9.157, 5.873, 8.734], [4.3, 6.145, 16.622], [4.263, 7.414, 23.511], [0.38, 4.072, 15.942], [0.766, 10.228, 23.466], [5.865, 10.401, 19.312], [4.219, 9.143, 19.893], [0.765, 3.609, 21.976], [4.266, 8.86, 21.989], [9.178, 5.564, 17.307], [6.017, 5.024, 21.495], [4.111, 7.636, 18.078], [2.497, 4.178, 17.789], [3.291, 10.486, 14.942], [4.264, 3.608, 21.978], [9.812, 9.395, 12.456], [2.429, 8.926, 17.956], [6.017, 10.273, 21.505], [0.764, 4.974, 23.451], [7.763, 10.228, 23.466], [7.767, 4.975, 23.451], [2.515, 5.022, 21.495], [7.767, 3.68, 19.882], [8.879, 10.418, 17.377], [2.46, 10.435, 19.26], [7.762, 2.17, 23.507], [2.474, 6.601, 18.942], [7.762, 7.415, 23.51], [5.724, 0.379, 15.133], [6.014, 6.27, 23.081], [6.976, 9.731, 16.229], [4.263, 2.168, 23.509], [0.765, 8.862, 21.992], [1.078, 2.726, 17.985], [7.639, 2.48, 17.711], [2.516, 2.494, 21.694], [9.515, 7.747, 21.7], [7.765, 8.861, 21.99], [9.514, 10.274, 21.51], [6.057, 4.925, 19.4], [6.014, 7.747, 21.698], [2.514, 10.275, 21.507], [9.514, 6.269, 23.081], [9.513, 1.027, 23.09], [2.514, 6.27, 23.081], [0.748, 9.134, 19.873], [9.451, 4.812, 19.346], [0.765, 2.17, 23.506], [9.392, 0.102, 19.419], [6.014, 1.023, 23.088], [7.451, 7.163, 13.506], [8.578, 7.493, 18.351], [10.323, 8.274, 17.465], [8.626, 9.227, 15.064], [0.947, 3.966, 19.745], [7.708, 1.122, 19.476], [9.585, 3.016, 18.096], [9.514, 2.495, 21.696], [4.269, 10.226, 23.463], [2.308, 1.226, 17.407], [4.266, 4.974, 23.452], [6.432, 3.988, 17.666], [5.291, 6.696, 19.22], [0.685, 1.163, 19.325], [9.297, 7.794, 13.563], [9.515, 5.022, 21.494], [6.013, 2.495, 21.695], [7.763, 3.609, 21.977], [2.515, 7.748, 21.699], [4.196, 4.109, 19.874], [4.303, 1.113, 16.68], [2.514, 1.025, 23.089], [7.957, 9.003, 19.668], [0.765, 7.414, 23.51], [8.529, 4.731, 14.845], [6.317, 0.944, 17.454], [2.598, 4.918, 19.554], [8.001, 2.2, 15.672], [10.175, 6.682, 15.063], [0.414, 4.164, 13.208], [5.406, 9.251, 17.627], [7.813, 6.099, 19.482], [7.35, 7.725, 16.803], [5.518, 8.43, 15.03], [9.94, 9.48, 16.244], [6.236, 6.521, 15.017], [1.477, 1.868, 14.518], [3.66, 4.496, 16.488], [1.363, 3.559, 14.554], [0.742, 9.975, 15.289], [2.862, 4.506, 14.81], [8.721, 2.956, 13.904], [4.748, 9.799, 14.156], [10.333, 6.63, 19.316], [1.083, 7.768, 18.697]]}, "structure_after_r2SCAN": {"cell_angstrom": [10.5, 10.5, 29.0], "elements": "O Si Si O Si Si O O O O O O O O Si Si O Si O O Si O Si O O O O O O O O O Si Si Si Si O Si O O O O O O O O O Si Si Si O O Si O Si Si Si O O Si O Si O O O O O O O O Si O O O O Hf O Hf Hf O O Hf O O Hf O O O O O O O O O Hf O O O O Hf Hf O Hf Hf Hf O O Hf O Hf O O Hf Hf Hf O Hf O Hf Hf O Hf O O O O O O O O O O O O Hf O O Hf O O Hf Hf O O O O Al O O O O O O O Al Po O Al Al O O Po Al O Al", "tags": "001111010100100111101010100001111000001110011111100001000101111000001001212112212111211222221112121212211222212222211212111111122121111222211212111111111111111111111", "positions_angstrom": [[3.792, 8.636, 7.876], [7.759, 6.128, 6.143], [9.733, 1.128, 9.658], [4.488, 2.987, 15.964], [10.464, 8.777, 9.134], [0.675, 10.012, 11.575], [2.529, 9.743, 5.947], [4.016, 5.002, 10.025], [0.84, 8.974, 7.75], [9.666, 7.358, 9.197], [9.82, 1.981, 8.278], [0.315, 0.647, 6.258], [0.99, 8.909, 10.4], [5.934, 2.507, 5.852], [5.158, 8.145, 8.617], [1.861, 0.356, 14.239], [7.668, 3.744, 12.204], [3.17, 1.232, 9.272], [1.434, 4.839, 10.698], [5.305, 6.587, 8.235], [0.9, 5.547, 12.08], [7.894, 6.068, 7.754], [3.477, 5.288, 13.228], [7.062, 10.428, 5.807], [6.471, 3.03, 9.92], [6.581, 5.103, 5.695], [7.075, 1.338, 8.005], [5.059, 8.904, 5.569], [7.426, 7.683, 5.734], [4.846, 9.715, 12.413], [5.095, 8.505, 10.164], [6.089, 0.458, 10.433], [7.895, 3.477, 10.584], [0.003, 4.905, 6.282], [1.467, 10.311, 7.032], [2.9, 5.617, 6.076], [6.392, 8.9, 7.875], [5.436, 4.038, 6.16], [3.394, 3.965, 12.249], [2.256, 6.243, 12.735], [8.746, 2.076, 10.544], [0.161, 3.307, 6.128], [8.515, 2.015, 5.956], [4.888, 5.977, 13.404], [1.814, 10.299, 12.706], [0.458, 0.924, 10.736], [2.764, 2.643, 9.966], [9.852, 5.35, 15.594], [6.084, 1.581, 9.251], [7.073, 1.446, 6.386], [10.377, 5.223, 7.881], [4.625, 1.343, 8.584], [3.629, 8.592, 6.24], [8.625, 4.779, 9.883], [6.535, 8.962, 6.236], [9.963, 1.967, 6.658], [4.356, 5.309, 8.5], [4.362, 1.029, 18.7], [9.2, 5.596, 5.561], [2.871, 4.066, 10.694], [3.423, 0.091, 10.393], [4.86, 9.957, 10.867], [9.417, 10.064, 9.235], [1.372, 5.433, 5.608], [4.016, 4.548, 5.489], [2.956, 5.472, 7.701], [5.168, 4.098, 7.775], [2.117, 0.875, 8.105], [10.211, 6.585, 12.016], [3.246, 7.139, 5.668], [9.157, 5.873, 8.734], [4.439, 6.17, 16.411], [4.376, 7.404, 23.243], [0.451, 4.09, 15.713], [0.878, 10.218, 23.198], [5.979, 10.422, 19.088], [4.32, 9.144, 19.628], [0.878, 3.598, 21.708], [4.378, 8.85, 21.721], [9.249, 5.572, 17.067], [6.13, 5.013, 21.227], [4.227, 7.668, 17.848], [2.591, 4.204, 17.543], [3.371, 10.538, 14.825], [4.377, 3.597, 21.71], [9.868, 9.473, 12.351], [2.536, 8.945, 17.69], [6.13, 10.263, 21.237], [0.877, 4.964, 23.183], [7.875, 10.217, 23.198], [7.88, 4.965, 23.183], [2.628, 5.012, 21.227], [7.863, 3.666, 19.586], [8.933, 10.5, 17.13], [2.564, 10.443, 19.009], [7.875, 2.16, 23.239], [2.594, 6.622, 18.7], [7.875, 7.404, 23.242], [5.817, 0.413, 14.941], [6.127, 6.26, 22.813], [7.068, 9.772, 16.021], [4.376, 2.158, 23.241], [0.878, 8.852, 21.724], [1.179, 2.741, 17.731], [7.736, 2.517, 17.517], [2.628, 2.483, 21.426], [9.628, 7.737, 21.432], [7.878, 8.851, 21.722], [9.626, 10.264, 21.242], [6.162, 4.955, 19.138], [6.127, 7.737, 21.43], [2.627, 10.264, 21.239], [9.627, 6.258, 22.813], [9.626, 1.016, 22.822], [2.627, 6.259, 22.813], [0.874, 9.13, 19.621], [9.566, 4.816, 19.095], [0.878, 2.16, 23.238], [9.498, 0.109, 19.173], [6.127, 1.012, 22.82], [7.514, 7.203, 13.312], [8.666, 7.484, 18.107], [10.389, 8.356, 17.266], [8.714, 9.241, 14.868], [1.063, 3.962, 19.487], [7.825, 1.125, 19.272], [9.695, 3.018, 17.837], [9.626, 2.485, 21.428], [4.382, 10.216, 23.195], [2.436, 1.269, 17.185], [4.378, 4.963, 23.184], [6.536, 4.033, 17.394], [5.432, 6.731, 18.963], [0.785, 1.162, 19.064], [9.351, 7.822, 13.376], [9.628, 5.012, 21.226], [6.126, 2.484, 21.427], [7.876, 3.599, 21.709], [2.628, 7.738, 21.431], [4.307, 4.124, 19.593], [4.414, 1.192, 16.474], [2.627, 1.014, 22.821], [8.065, 9.005, 19.407], [0.878, 7.404, 23.242], [8.626, 4.77, 14.614], [6.409, 0.996, 17.251], [2.704, 4.93, 19.299], [8.064, 2.25, 15.431], [10.271, 6.725, 14.862], [0.503, 4.251, 13.04], [5.565, 9.263, 17.425], [7.939, 6.098, 19.269], [7.449, 7.709, 16.551], [5.573, 8.426, 14.886], [10.002, 9.548, 16.041], [6.334, 6.547, 14.825], [1.603, 1.947, 14.306], [3.768, 4.545, 16.277], [1.486, 3.635, 14.343], [0.809, 10.112, 15.155], [2.919, 4.637, 14.658], [8.846, 2.984, 13.733], [4.8, 9.798, 14.067], [10.456, 6.619, 19.026], [1.193, 7.784, 18.436]]}, "run_times": ["melt and quench of 2 cells with the learned potential PET-MAD, 64 runs (165 atoms): 3,810 to 7,407 s each on 4 vCPUs (AMD EPYC).", "r²SCAN relaxation, 127 runs (165 atoms): 298 to 1,766 s each on 16 vCPUs (AMD EPYC, Intel Xeon).", "HSE06 single point, 4 runs (165 atoms): 636 to 881 s each on 16 vCPUs (AMD EPYC, Intel Xeon)."]}